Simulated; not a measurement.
{"formula": "Ba2BiTaO6", "space_group": "R-3", "property": "lattice thermal conductivity", "of": {"temperature_K": 600}, "method": {"name": "the phonons' Boltzmann equation by relaxation times, with three-phonon and isotope scattering, and wave-like tunnelling between branches, on forces from r²SCAN", "program": "The DFT code and phono3py 4.13, with our own scripts for the force constants", "known_error": "In our tests near 300 K, some in PBEsol, crystals that were too anharmonic for this method or had imaginary modes came out at 0.3 to 4 times the measured value."}, "notes": ["The crystal is taken as perfectly ordered, and any mixing of its elements on one kind of site, as in a solid solution, would usually lower the conductivity, and greatly if their masses differ widely.", "Wavevectors q are in the reciprocal axes of the conventional cell.", "The vibrations are calculated without spin–orbit coupling, which can shift them with such heavy atoms.", "The remaining notes are on the crystal's structure and ground state.", "With spin–orbit coupling a gap in r²SCAN is usually too narrow, so it needn't be nearer the real one than the gap without."], "caution": "Some of these results are doubtful; see the notes after them.", "values": {"conductivity_W_per_m_K": null}, "structure": {"cell": {"a": 6.094, "c": 14.717}, "sites": [["Ba", "6c", 0, 0, 0.2511], ["Bi", "3a", 0, 0, 0], ["Ta", "3b", 0, 0, 0.5], ["O", "18f", 0.03, 0.4618, 0.2445]], "relaxed_in": "r²SCAN", "starting_structure": "a calculated one from the Materials Project"}, "ground_state": {"method": "r²SCAN", "program": "dft", "energy_above_hull_meV_per_atom": 10, "magnetic_order": "none"}, "notes_on_the_results": {"notes": ["The conductivity isn't settled, since the fitted force constants give imaginary phonons, among them one of 26i cm⁻¹ at q = (1/7, 0, 1/3) (in the Brillouin zone of R-3), with 60% of its kinetic energy on O, 18% on Ba and 16% on Bi, so the crystal may be unstable at 0 K in this method, though the error from the fit or the k-points can be as large in a soft mode.", "With the imaginary modes simply left out, phono3py gives 1.3 W/(m K) at 600 K, as a mean over directions, with principal values from 1.2 to 1.3. That is by relaxation times and tunnelling, and without four-phonon scattering. It may be far off, and counts as no value. In our test in DFT, five real crystals with modes of up to 110i cm⁻¹ came out at 0.3 to 1.9 times their measured conductivities.", "A separate calculation of its harmonic spectrum, by frozen waves, found no imaginary mode at its own wavevectors.", "The remaining notes are on the crystal's structure and ground state.", "Without spin–orbit coupling, a wide gap in r²SCAN of an oxide of Bi is typically within about 10% of the measured edge of absorption."]}, "run_times": {"this_property": ["Drawing of randomly displaced supercells: 2 s on 4 vCPUs (AMD EPYC).", "r²SCAN single point, 124 runs: from 8 s (30 atoms, 4 k-points) to 31 s (40 atoms, 2×2×2 k-mesh) on 4 vCPUs (AMD EPYC), summing to 40 min.", "r²SCAN single point, 22 runs (50 atoms): from 7 s (2×2×2 k-mesh) to 15 s (9 k-points) on 16 vCPUs (AMD EPYC), summing to 4.0 min.", "r²SCAN DFPT permittivity and Born charges with their ground state (10 atoms, 98 k-points, further k-points of its own for the field's response): 15 s on 16 vCPUs (AMD EPYC).", "phono3py, harmonic phonons, after a fit of force constants to given forces (10 atoms, 1,215 q-points): 46 s on 16 vCPUs (Intel Xeon).", "phono3py, phonon Boltzmann transport by relaxation times with three-phonon scattering, after a fit of force constants to given forces (10 atoms, 1,215 q-points): 3.4 min on 16 vCPUs (Intel Xeon).", "Together these used 4.9 vCPU-hours."]}}